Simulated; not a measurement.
{"series": "Loss of X from GeF3X as a radical, in the gas", "what_changes": "the ligand X", "about": "These values are gathered from the members' own records, and the series may have further members that aren't given here. A pair of members is compared in the methods that have both. The methods disagree on it if two put it in opposite orders, each by more than any stated margin, and it's otherwise too close to tell if one is within that margin. Signs are counted likewise. A percentage is null where the mean size is within the margin. Agreement between methods doesn't show that they're right.", "quantities": [{"quantity": "the reaction's enthalpy at 298 K, in kJ/mol", "methods_and_checks": ["Single points, in Gaussian bases, on PBE0-D3(BJ) structures, with shared vibrational and spin–orbit terms. CCSD(T) is in a triple-zeta basis, with MP2's correction to quadruple zeta. A member may never have been made. The check that follows covers only the members that are marked as within it. On 36 measured main-group bond enthalpies (nearly all to H, halogens or alkyls, and none of them to Ga or In), ωB97M-V is off by a mean of 10 kJ/mol (3.1%), and passes the marks that were set beforehand."], "members": [{"member": "GeHF3 (X = H)", "note": "It's within the check.", "ωB97M-V": 353.2, "PBE0-D3(BJ)": 343.8, "r²SCAN-D4": 343.3, "ωB97M(2)": 359.7, "CCSD(T)": 369.8}, {"member": "GeMeF3 (X = Me)", "note": "It's within the check.", "ωB97M-V": 357.8, "PBE0-D3(BJ)": 351.5, "r²SCAN-D4": 333.5, "ωB97M(2)": 365.7, "CCSD(T)": 370.2}, {"member": "GeF4 (X = F)", "note": "It's within the check.", "ωB97M-V": 507.8, "PBE0-D3(BJ)": 498.4, "r²SCAN-D4": 505.4, "ωB97M(2)": 516.2, "CCSD(T)": 526.0}, {"member": "GeF3Cl (X = Cl)", "note": "It's within the check.", "ωB97M-V": 386.8, "PBE0-D3(BJ)": 384.6, "r²SCAN-D4": 384.0, "ωB97M(2)": 392.3, "CCSD(T)": 395.8}, {"member": "GeF3(OH) (X = OH, hydroxo)", "ωB97M-V": 424.9, "PBE0-D3(BJ)": 416.6, "r²SCAN-D4": 413.9, "ωB97M(2)": 436.9, "CCSD(T)": 444.9}], "agreement": {"margin": 4.0, "all methods": {"on_each_member's_sign": {"agree": 5, "disagree": 0}, "on_each_pair's_order": {"agree": 9, "disagree": 1}}, "PBE0-D3(BJ) against ωB97M-V": {"on_each_member's_sign": {"agree": 5, "disagree": 0}, "on_each_pair's_order": {"agree": 10, "disagree": 0}, "mean_difference": -7.12, "mean_absolute_difference_as_percent_of_the_mean_size": 1.8, "mean_absolute_difference_in_changes_between_members_as_percent_of_their_mean_size": 4.7}, "r²SCAN-D4 against ωB97M-V": {"on_each_member's_sign": {"agree": 5, "disagree": 0}, "on_each_pair's_order": {"agree": 9, "disagree": 1}, "mean_difference": -10.1, "mean_absolute_difference_as_percent_of_the_mean_size": 2.5, "mean_absolute_difference_in_changes_between_members_as_percent_of_their_mean_size": 13.8}, "ωB97M(2) against ωB97M-V": {"on_each_member's_sign": {"agree": 5, "disagree": 0}, "on_each_pair's_order": {"agree": 10, "disagree": 0}, "mean_difference": 8.06, "mean_absolute_difference_as_percent_of_the_mean_size": 2.0, "mean_absolute_difference_in_changes_between_members_as_percent_of_their_mean_size": 4.0}, "CCSD(T) against ωB97M-V": {"on_each_member's_sign": {"agree": 5, "disagree": 0}, "on_each_pair's_order": {"agree": 9, "disagree": 0, "too_close_to_tell": 1}, "mean_difference": 15.2, "mean_absolute_difference_as_percent_of_the_mean_size": 3.8, "mean_absolute_difference_in_changes_between_members_as_percent_of_their_mean_size": 7.4}}}, {"quantity": "the length of the bond that breaks, in Å", "methods_and_checks": ["Relaxed in PBE0-D3(BJ), in the DFT code. On 33 measured gas-phase bond lengths, PBE0-D3(BJ) is off by a mean of 0.009 Å (0.5%), and passes the marks that were set beforehand."], "members": [{"member": "GeHF3 (X = H)", "PBE0-D3(BJ)": 1.507}, {"member": "GeMeF3 (X = Me)", "PBE0-D3(BJ)": 1.904}, {"member": "GeF4 (X = F)", "PBE0-D3(BJ)": 1.686}, {"member": "GeF3Cl (X = Cl)", "PBE0-D3(BJ)": 2.082}, {"member": "GeF3(OH) (X = OH, hydroxo)", "PBE0-D3(BJ)": 1.723}]}]}